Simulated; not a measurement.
{"formula": "LaAgSn2Te4", "space_group": "P2/m", "property": "orbital make-up of the electronic states", "method": {"name": "r²SCAN+rVV10, with Löwdin's projections of the states", "program": "our DFT code", "known_error": "In our tests on 61 crystals, our DFT code and VASP agreed within 0.05 eV on a centre and 1 point on a share nine times in ten, but another choice of orbitals often changes a share by 10 to 60% of itself, and typically moves a centre by 0.1 eV, or by 0.3 for an early metal's d and 0.7 for a metal's p."}, "notes": ["Our DFT code projects the states on free atoms' orbitals, made orthogonal by Löwdin's method, and our own script averages over energy, so counts and shares are approximate.", "A shell's centre is the mean energy of the middle 80% of its filled states, over all its element's atoms, and its marks are the means around their 10% and 90% points. Its count includes its share of the bonds, so a formally empty shell has one too.", "Energies are from the valence-band top, and states are counted down to −12 eV, or −17 for La 5d, Sn 5s, Sn 5p, Te 5s and Te 5p. A shell may have gaps between its marks, so its centre is a mean and needn't be a level. Weight in a distant band can pull a mark far out, and the centre too.", "The shares of the highest filled and the lowest empty state are means over any states that are degenerate with them. Those within 0.3 eV can differ, since a flatter band nearby can outweigh that state.", "The rest of the states lies in shells that aren't named, such as most elements' outer s, or in no orbital, as between the atoms. At the lowest empty state it is so large that the named shells are a poor description. Most metals' empty p shells aren't projected on, so their neighbours' counts and shares take in part of that weight.", "The d shell of La is wide enough to take in part of the neighbours' states, so its weight in the filled states can be too high.", "The f shell of La is empty in the free atom, so its count is mixed in from other states, and its weight in the filled states depends much on the projection.", "r²SCAN puts the empty f levels of La too low, so their share of the lowest empty states can be too high.", "These states are calculated without spin–orbit coupling, which would split Sn 5p and Te 5p.", "The remaining notes are on the crystal's structure and ground state.", "r²SCAN+rVV10 puts Cu's and Ag's filled d levels too high, so such a compound's gap is typically 0.6 to 1.1 eV too narrow, and can close."], "values": {"filled_shells": {"Ag 4d": {"electrons_per_atom": 9.9, "centre_eV": -4.03, "lower_mark_eV": -4.5, "upper_mark_eV": -2.9}, "La 5d": {"electrons_per_atom": 1.9, "centre_eV": null, "lower_mark_eV": null, "upper_mark_eV": -1.0}, "La 4f": {"electrons_per_atom": 0.2, "centre_eV": -1.88, "lower_mark_eV": -4.6, "upper_mark_eV": -0.6}, "Sn 5s": {"electrons_per_atom": 1.9, "centre_eV": -6.2, "lower_mark_eV": -9.2, "upper_mark_eV": -1.0}, "Sn 5p": {"electrons_per_atom": 1.9, "centre_eV": null, "lower_mark_eV": null, "upper_mark_eV": -1.7}, "Te 5s": {"electrons_per_atom": 1.7, "centre_eV": -11.36, "lower_mark_eV": -12.0, "upper_mark_eV": -8.7}, "Te 5p": {"electrons_per_atom": 4.5, "centre_eV": -2.8, "lower_mark_eV": -5.2, "upper_mark_eV": -1.0}}, "shares_within_0.3_eV_of_the_valence_band_top_percent": {"Te 5p": 60, "Sn 5s": 18, "La 5d": 8, "Ag 4d": 6, "Sn 5p": 4, "La 4f": 2, "Te 5s": 1, "the rest": 2}, "shares_within_0.3_eV_of_the_conduction_band_bottom_percent": {"La 5d": 48, "Sn 5p": 18, "Te 5p": 7, "La 4f": 2, "Te 5s": 1, "the rest": 24}, "shares_of_the_highest_filled_state_percent": {"Te 5p": 66, "Sn 5s": 18, "Ag 4d": 8, "La 4f": 5, "Sn 5p": 1, "the rest": 3}, "shares_of_the_lowest_empty_state_percent": {"Sn 5p": 49, "Te 5s": 3, "La 4f": 3, "Te 5p": 1, "the rest": 44}}, "structure": {"cell": {"a": 7.585, "b": 4.486, "c": 7.942, "beta": 109.63}, "sites": [["Ag", "1a", 0, 0, 0], ["La", "1e", 0.5, 0.5, 0], ["Sn", "1f", 0, 0.5, 0.5], ["Sn", "1g", 0.5, 0, 0.5], ["Te", "2m", 0.2445, 0, 0.7476], ["Te", "2n", 0.2389, 0.5, 0.2421]], "relaxed_in": "r²SCAN+rVV10", "starting_structure": "a calculated one from the Alexandria database"}, "ground_state": {"method": "r²SCAN+rVV10", "program": "our DFT code", "energy_above_hull_meV_per_atom": 103, "magnetic_order": "none"}, "notes_on_the_results": {"notes": ["Part of La 5d lies far down, among the s bands, which pull its lower mark down to −10.2 eV, and can pull its centre too, which comes out at −3.43 eV, so neither is given as a value.", "Part of Sn 5p lies far down, among the s bands, which pull its lower mark down to −10.6 eV, and can pull its centre too, which comes out at −4.09 eV, so neither is given as a value."]}, "run_times": {"this_property": ["Our DFT code, r²SCAN+rVV10 single point with density of states (8 atoms, 112 k-points, 832-point k-mesh for the density of states): 33 s on 16 vCPUs (AMD EPYC)."]}}